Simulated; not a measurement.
{"formula": "CaAg2GeF8", "space_group": "P2/m", "property": "spin–orbit splittings at the band edges", "method": {"name": "r²SCAN with spin–orbit coupling", "program": "dft", "known_error": "In our tests on 11 semiconductors with no atom heavier than tellurium, r²SCAN's split-off energies were typically 5% under the measured ones (in Carrier and Wei, arXiv:cond-mat/0403409), while its gaps are usually too narrow, and its spin splittings have had only one test against measurement (Sakano et al., arXiv:1205.3005)."}, "notes": ["The bands, and so the gap, were made self-consistent with spin–orbit coupling, with no atom moved.", "The crystal has an inversion, which with time reversal keeps every level twofold, so no band's spins are split.", "Coordinates of k are in the reciprocal axes of the conventional cell.", "The remaining notes are on the crystal's structure and ground state.", "r²SCAN puts Cu's and Ag's filled d levels too high, so such a compound's gap is typically 1 to 2 eV too narrow, and can close."], "values": {"r²SCAN_gap_without_the_coupling_eV": 2.17, "r²SCAN_gap_with_the_coupling_eV": 2.13, "valence_top_at": "near k = (0.42, 0, 0.08)", "conduction_bottom_at": "Γ", "valence_spin_splitting_meV": 0, "valence_spin_splitting_coefficient_α_eV_Å": 0, "conduction_spin_splitting_meV": 0, "conduction_spin_splitting_coefficient_α_eV_Å": 0}, "structure": {"cell": {"a": 4.639, "b": 6.728, "c": 5.682, "beta": 93.51}, "sites": [["Ag", "2i", 0, 0.2645, 0], ["Ca", "1g", 0.5, 0, 0.5], ["Ge", "1h", 0.5, 0.5, 0.5], ["F", "2m", 0.119, 0, 0.2562], ["F", "2n", 0.1779, 0.5, 0.312], ["F", "4o", 0.3626, 0.3023, 0.6807]], "relaxed_in": "r²SCAN", "starting_structure": "a calculated one from the Alexandria database"}, "ground_state": {"method": "r²SCAN", "program": "dft", "energy_above_hull_meV_per_atom": 81, "magnetic_order": "none"}, "notes_on_the_results": {"notes": ["Without the coupling, neither edge is a threefold level that lies clear of the other bands, so no split-off energy is given."]}, "run_times": {"this_property": ["r²SCAN+SOC single point with band energies (12 atoms, 48 k-points, with a search for the band edges over many further k-points): 15 s on 16 vCPUs (AMD EPYC)."]}}